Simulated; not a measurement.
{"formula": "Na4GeO3", "space_group": "Cc", "property": "effective masses", "method": {"name": "r²SCAN without spin–orbit coupling or phonons, as the bare bands' conductivity masses, averaged over each edge's carriers at 300 K", "program": "The DFT code and BoltzTraP2 26.3.1", "known_error": "In our tests against HSE06 with spin–orbit coupling, r²SCAN's mean masses were 8% off for the electrons of 12 semiconductors and 13% off for the holes of nine, which were mostly too light."}, "notes": ["A carrier's mass is the harmonic mean over directions.", "The distance to the next band is the least at one k-point, among the states within 0.1 eV of the edge.", "Values are capped at 50 mₑ. A heavier mass is only rough, and the interpolation's noise can make it far too light.", "Coordinates of k are in the reciprocal axes of the conventional cell.", "The remaining notes are on the crystal's structure and ground state.", "The gap in r²SCAN is typically 20 to 30% too narrow, by our tests."], "structure": {"cell": {"a": 5.621, "b": 16.082, "c": 5.713, "beta": 110.53}, "sites": [["Na", "4a", 0, 0.0344, 0], ["Na", "4a", 0.0249, 0.1506, 0.4386], ["Na", "4a", 0.4632, 0.2586, 0.4731], ["Na", "4a", 0.4828, 0.0458, 0.4709], ["Ge", "4a", 0.4684, 0.1399, 0.9976], ["O", "4a", 0.2106, 0.432, 0.6954], ["O", "4a", 0.2518, 0.0708, 0.7633], ["O", "4a", 0.2789, 0.1577, 0.1995]], "relaxed_in": "r²SCAN", "starting_structure": "a calculated one from the Open Quantum Materials Database"}, "values": {"electron_mass_mₑ": 1.6, "electron_masses_by_direction_mₑ": {"at 9° from [10−1]": 0.96, "at 10° from [101]": 1.3, "along b": "over 50"}, "electron_density_of_states_mass_mₑ": 3.2, "effective_density_of_conduction_states_at_300_K_per_cm3": 1.4e+20, "conduction_bottom_at": "zone-boundary point k = (0.5, 0.5, −0.5)", "distance_to_the_next_conduction_band_eV": 0.76, "hole_mass_mₑ": 2.1, "hole_masses_by_direction_mₑ": {"along b": 1.2, "at 5° from [101]": 2.3, "at 6° from [10−1]": 6.9}, "hole_density_of_states_mass_mₑ": 2.4, "effective_density_of_valence_states_at_300_K_per_cm3": 9.6e+19, "valence_top_at": "Γ", "distance_to_the_next_valence_band_eV": 0.59}, "ground_state": {"method": "r²SCAN", "program": "dft", "energy_above_hull_meV_per_atom": 14, "magnetic_order": "none"}, "notes_on_the_results": {"notes": ["Electrons, whose edge lies at the zone-boundary point k = (0.5, 0.5, −0.5): 0.96 mₑ at 9° from [10−1], 1.27 at 10° from [101] and 130 along b, with a harmonic mean of 1.64. Their density-of-states mass, with all bands and valleys, is 3.21 mₑ. At the edge's own wavevector, the next band lies 1.06 eV higher. Among the states within 0.1 eV of the edge, that vertical distance falls to about 0.76 eV."]}, "run_times": {"this_property": ["r²SCAN single point with band energies, 5 runs (16 atoms, 48 k-points): from 10 s (bands at 77 k-points) to 26 s (bands at 300 k-points) on 16 vCPUs, summing to 86 s.", "r²SCAN single point with band energies (16 atoms, 48 k-points, bands at 1 k-point): 18 s on 4 vCPUs (Intel Xeon).", "BoltzTraP2, band interpolation and Boltzmann transport (16 atoms, 4 bands, 597 irreducible k-points): 5 s on 4 vCPUs (AMD EPYC).", "Together these used 24 vCPU-minutes."]}}